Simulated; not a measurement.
{"formula": "CeCo2P2", "space_group": "I4/mmm", "property": "relaxed structure and formation energy", "method": {"name": "r²SCAN", "program": "dft", "known_error": "On magnetic metals in our tests, it missed measured formation enthalpies by 0.08 eV per atom and volumes by 2% on average."}, "notes": ["A learned potential took the relaxation's first steps, and DFT finished it. No distortion of lower symmetry was looked for, except any that an order of spins or orbitals brings, so the crystal may be unstable against one.", "The hull is built from a list of measured and predicted phases of these elements, in the same method. Most of those were relaxed by a learned potential and then loosely by DFT, which in a few left the potential's cell as it was.", "In our tests the cohesive energies of 22 transition metals missed by 0.4 eV per atom on average, and a compound carries its elements' errors in proportion.", "The formation energy is relative to fcc Ce, ferromagnetic fcc Co (lower in r²SCAN than its usual form) and black P (measured enthalpies usually start from red P or else from white P, which lies higher).", "r²SCAN leaves the 4f electron of trivalent Ce at the Fermi level, which can make an insulator a metal. A partly filled 4f shell has several states in r²SCAN, and a calculation can end in one that is up to 0.1 eV per atom above the lowest. r²SCAN puts the magnetic metals Cr, Fe and Co too low in energy beside many of their compounds, so one that has been made can seem unstable, most of all where that element is among its competing phases. In our tests, the formation energies of CoSb, Co₂P, Zr₂Co, HfCo₂, FeGe, FeSi and Cr₃Si lay about 0.1 to 0.2 eV per atom above measured ones, but those of Pt's alloys with Cr or Fe (CrPt₃, FePt, FePt₃ and Fe₃Pt) lay about as far below.", "r²SCAN can give a metal moments that are too large, or that the real one lacks, and can choose the wrong order.", "The moment on Ce is the spin alone, without the orbital moment, which opposes the spin and is usually larger."], "caution": "Some of these results are doubtful; see the notes after them.", "structure": {"cell": {"a": 3.901, "c": 9.407}, "sites": [["Ce", "2a", 0, 0, 0], ["Co", "4d", 0, 0.5, 0.25], ["P", "4e", 0, 0, 0.3693]], "relaxed_in": "r²SCAN", "before_relaxation": {"source": "a calculated one from the Materials Project", "space_group": "I4/mmm", "cell": {"a": 3.912, "c": 9.399}, "sites": [["Ce", "2a", 0, 0, 0], ["Co", "4d", 0, 0.5, 0.25], ["P", "4e", 0, 0, 0.3688]]}}, "values": {"formation_energy_eV_per_atom": -1.024, "energy_above_hull_meV_per_atom": 0, "cohesive_energy_eV_per_atom": 5.06, "band_gap_eV": 0.0, "states_at_fermi_level_per_eV_per_atom": 0.2, "unenhanced_sommerfeld_coefficient_mJ_per_K2_per_mol_of_atoms": 0.47, "density_g_per_cm3": 7.42, "volume_Å3_per_atom": 14.32, "magnetic_order": "antiferromagnetic", "kind_of_order_is_decided_in_this_method": true, "net_moment_μB_per_formula_unit": 0.0, "dimensions_of_bonding": 3, "is_polar": false, "nearest_neighbours_Å": {"Co–P": 2.25, "Ce–P": 3.02}, "neighbours": {"Ce": "8 P at 3.02 Å, 8 Co at 3.06 Å and 4 Ce at 3.90 Å [2 more P at 3.47 Å]", "Co": "4 P at 2.25 Å, 4 Co at 2.76 Å and 4 Ce at 3.06 Å [CoP₄ tetrahedron, angles 104 to 120°]", "P": "4 Co at 2.25 Å, 1 P at 2.46 Å and 4 Ce at 3.02 Å"}, "lowest_mixture_of_other_formulas": [{"formula": "CeCo5P3", "space_group": "Pnma", "share_of_atoms": 0.6, "formation_energy_eV_per_atom": -0.743, "structure_is_from": "the Materials Project"}, {"formula": "CeP", "space_group": "Fm-3m", "share_of_atoms": 0.267, "formation_energy_eV_per_atom": -1.767, "structure_is_from": "the Materials Project"}, {"formula": "CoP", "space_group": "Pnma", "share_of_atoms": 0.133, "formation_energy_eV_per_atom": -0.505, "structure_is_from": "the Materials Project"}], "energy_above_that_mixture_meV_per_atom": -40}, "measured": ["The measured magnetic order of its Co atoms is antiferromagnetic, with ferromagnetic layers stacked antiferromagnetically along c (quoted by Poelchen et al., Nature Communications, 2023).", "The measured ordered moment of its Co atoms is 0.94 μB, by neutron diffraction, on a powder (Reehuis et al., Journal of Alloys and Compounds, 1998).", "The measured Néel temperature of its Co atoms is 440 K, by susceptibility and neutron diffraction, on a powder (Reehuis et al., Journal of Alloys and Compounds, 1998).", "The measured direction of the moments of its Co atoms is along c, by neutron diffraction, on a powder (Reehuis et al., Journal of Alloys and Compounds, 1998).", "A real order can be non-collinear, or repeat over a longer distance than any of the few arrangements that are calculated.", "An ordered moment that is measured by neutrons includes the orbital part, and in an antiferromagnet is lowered by zero-point fluctuations of the spins, while a calculated one is the spin within a sphere."], "notes_on_the_results": {"notes": ["The states at the Fermi level are averaged over about 0.1 eV. Its bands overlap so little that this average may be what gives it most of them, so they and the Sommerfeld coefficient are only rough.", "Another structure of this formula, one built by analogy with a form of ThCo₂P₂, in space group P4/nmm, lies 2 meV per atom below the crystal, which counts as a tie, and has nearly the same volume.", "The relaxed crystal is itself among the listed phases, one from the Materials Project, and the Materials Project or the COD lists a sample in its space group.", "It has no gap, as the valence and conduction bands overlap, by at least 0.04 eV.", "Its bands, in r²SCAN, touch or overlap only slightly, and that functional can close a real gap."]}, "run_times": {"relaxation_and_ground_state": ["r²SCAN single point, 11 runs: from 12 s (5 atoms, 147 k-points, spin-polarised) to 4.0 min (10 atoms, 300 k-points, spin-polarised, light settings) on 4 vCPUs, summing to 14 min.", "r²SCAN single point, 3 runs (10 atoms, 300 k-points, spin-polarised, light settings): 13 to 32 s each on 16 vCPUs (Intel Xeon), summing to 58 s.", "r²SCAN relaxation, 2 runs (spin-polarised): 2.7 min (5 atoms, 512 k-points, 7 steps) and 3.0 min (10 atoms, 256 k-points, 6 steps) on 4 vCPUs (Intel Xeon Platinum 8488C).", "r²SCAN single point with band energies (10 atoms, 600 k-points, bands at 160 k-points, spin-polarised): 3.8 min on 4 vCPUs (Intel Xeon 6975P-C).", "r²SCAN single point with band energies (10 atoms, 600 k-points, bands at 487 k-points, spin-polarised): 13 s on one H100 GPU.", "r²SCAN single point with band energies, 2 runs (10 atoms, 600 k-points, spin-polarised): 39 s (bands at 9 k-points) and 40 s (bands at 6 k-points) on 16 vCPUs (AMD EPYC).", "Together these used 2.2 vCPU-hours and 13 s of an H100."]}}